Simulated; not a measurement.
{"formula": "Bi2(SeO3)2(SeO4)", "space_group": "C2/c", "property": "point defect", "of": {"defect": "Cl on O's site", "site": ["O", "8f", 0.2053, 0.3995, 0.0185]}, "method": {"name": "r²SCAN supercell at one k-point, searched from several starting structures in PBEsol, corrected for its size, and set against HSE06's band edges", "program": "VASP 6.6.1, with our DFT code for the band edges and the permittivity, and pydefect 0.10.1 for the correction", "known_error": "Twenty donors' levels were 0.15 eV from measured ones on average, but the seven deeper than 0.1 eV were 0.4 off and the worst 1.4; formation energies were 0.5 eV off for Schottky and Frenkel pairs, nearly all in halides, and a like calculation of neutral oxygen vacancies was 0.8 eV off."}, "notes": ["Charges from +1 to −1 were calculated, in a supercell of 90 atoms whose images lie 9.7 Å apart. There, at one mean-value k-point, away from Γ, VASP relaxed ten defect structures with PBEsol, and then, with r²SCAN, the best at each charge that the defect held. A relaxation stops, often at its first step in the second functional, once it is predicted to gain under 4 meV more in the first or 8 meV in the second, and that gain is counted. One that runs out of steps may have up to 50 meV left. The size correction (after Kumagai and Oba) uses a static permittivity of 12 to 22 by axis. Of three sites it is on the one that is lowest at a charge of +1, by 0.21 and 0.44 eV in PBEsol. Its other charges were started only there, and on another site its levels may differ. Of the five sites that O has, only three were calculated.", "The remaining notes are on the crystal's structure and ground state.", "With spin–orbit coupling a gap in r²SCAN is usually too narrow, so it needn't be nearer the real one than the gap without."], "caution": "Some of these results are doubtful; see the notes after them.", "values": {"host_band_gap_eV": 4.99, "stable_charges": [1, 0, -1], "transition_levels": [{"charges": "+1/0", "above_valence_band_eV": 2.48, "below_conduction_band_eV": 2.51}, {"charges": "0/-1", "above_valence_band_eV": 3.19, "below_conduction_band_eV": 1.8}], "formation_energy_with_fermi_level_at_valence_band_top_eV": {"+1": 0.24, "0": 2.72, "-1": 5.91}, "formation_energy_with_fermi_level_in_mid_gap_eV": 2.72, "growth_for_these_energies": {"chemical_potentials_from_elements_at_0_K_eV": {"Cl": -1.2, "O": -0.41}, "in_equilibrium_with": ["Cl₂ gas at 1000 K and 1 bar", "solid Bi₂(SeO₃)₃ from the Materials Project"]}, "unpaired_electrons": {"+1": 0, "0": 1, "-1": 0}, "capture_of_a_carrier": {"charge_before": 1, "captures": "electron", "zero_phonon_line_eV": 2.51, "relaxation_energy_eV": 1.54, "mean_phonon_energy_meV": 39, "huang_rhys_factor": null, "classical_barrier_to_nonradiative_capture_eV": 0.15, "emission_peak_if_radiative_eV": 0.97, "emission_width_at_300_K_eV": 0.72}}, "structure": {"cell": {"a": 15.994, "b": 7.568, "c": 8.089, "beta": 112.99}, "sites": [["Bi", "8f", 0.18, 0.1536, 0.1505], ["Se", "4e", 0, 0.8911, 0.25], ["Se", "8f", 0.1261, 0.4271, 0.4675], ["O", "8f", 0.0196, 0.2282, 0.9318], ["O", "8f", 0.0927, 0.0121, 0.305], ["O", "8f", 0.1294, 0.3747, 0.2654], ["O", "8f", 0.1914, 0.2711, 0.6112], ["O", "8f", 0.2053, 0.3995, 0.0185]], "relaxed_in": "r²SCAN", "starting_structure": "a measured one from the Crystallography Open Database"}, "ground_state": {"method": "r²SCAN", "program": "our DFT code", "energy_above_hull_meV_per_atom": 0, "magnetic_order": "none"}, "notes_on_the_results": {"notes": ["Aligned by the mean electrostatic potential, HSE06's valence-band top lies 0.58 eV below r²SCAN's, and its conduction-band bottom 0.38 eV above r²SCAN's, whose gap is 4.03 eV with the supercell's settings. These values leave out spin–orbit coupling, which narrows the ground state's gap by 0.41 eV. Unless it is said below, a deep level stays put while those edges move, so its depth changes by that edge's shift.", "At a charge of +1, it has 1 Se at 2.46 Å, 2 Bi at 2.75 to 2.90 Å and 2 O at 2.98 Å, where O had 1 Se at 1.76 Å, 2 Bi at 2.26 to 2.71 Å and 2 O at 2.58 to 2.72 Å, and one O atom has moved 0.8 Å off its site. At a charge of 0, with one unpaired electron and 59% of the atoms' spin on one Se, it has 3 Bi at 2.59 to 3.08 Å, 6 O at 2.89 to 3.16 Å and 1 Se at 2.94 Å, where O had 1 Se at 1.76 Å, 3 Bi at 2.26 to 3.22 Å and 6 O at 2.58 to 3.10 Å, and lies 0.3 Å off the site, and one Se atom has moved 1.0 Å away from the defect's site. At a charge of −1, it has 3 Bi at 2.56 to 3.06 Å, 5 O at 2.82 to 3.10 Å and 1 Se at 3.10 Å, where O had 1 Se at 1.76 Å, 3 Bi at 2.26 to 3.22 Å and 5 O at 2.58 to 3.10 Å, and one Se atom has moved 1.2 Å away from the defect's site.", "By these energies the crystal can't form from O₂ at 1000 K and 1 bar (−1.10 eV for O), so the growth that needs the least of that gas is taken, whether or not it is the best.", "At a charge of +1 the defect can capture an electron from the conduction-band bottom, which frees 2.51 eV. The atoms then move, by 9.1 amu^½ Å in mass-weighted distance, and give 1.54 eV to phonons, so the emission peaks at 0.97 eV. Of that relaxation, 0.28 eV is the correction for the cell's size, mostly for the ions' polarisation beyond it. The motion and its forces are only those within the cell. By the forces that set off that motion, the phonons' mean energy is 39 meV, and so the Huang–Rhys factor is 40. That makes the band 0.58 eV wide at half its height in the cold, and 0.72 eV at 300 K. The two states' parabolas cross 0.15 eV up, which is the classical barrier to capture without light. Any error in HSE06's gap passes into these energies. Stiff modes rule the phonons' mean energy, and far softer ones the atoms' motion, so that Huang–Rhys factor can't be trusted. The electron is taken from its band's edge, though by this method it first traps itself in this crystal, by 1.80 eV, which would lower the zero-phonon line by as much. In our tests in GaN, this method's emission peaks were 0.15 to 0.9 eV too low.", "By this method, the last electron at a charge of −1 is bound hardly more deeply, if at all, than one that traps itself in the perfect crystal, which gains 1.80 eV with its self-interaction avoided. So it may belong or pass to the host, and that charge may not be stable. Only the nearest neighbours are listed, so longer bonds may be left out. In such a compound of Bi, HSE06's gap may be too wide as well as too narrow, and the levels' depths err with it. The edges' error also passes into the formation energies of charged states, and of those with a shallow or localised carrier.", "The remaining notes are on the crystal's structure and ground state.", "The ground state's band edges weren't searched for again with spin–orbit coupling, so its gap with that may be too wide.", "Without spin–orbit coupling, a wide gap in r²SCAN of an oxide of Bi is typically within about 10% of the measured edge of absorption."]}, "run_times": {"this_property": ["Our DFT code, r²SCAN single point (30 atoms, 3×3×3 k-mesh): 13 s on 4 vCPUs (AMD EPYC 9R45).", "Our DFT code, HSE06 single point with band energies (30 atoms, 16 k-points, bands at 3 k-points): 1.7 min on 16 vCPUs (AMD EPYC).", "Our DFT code, r²SCAN single point with band energies (30 atoms, 48 k-points, bands at 4 k-points): 16 s on 4 vCPUs (AMD EPYC 9R45).", "Our DFT code, r²SCAN DFPT Γ-point phonons, permittivity and Born charges with their ground state (30 atoms, 3×3×3 k-mesh, 3×3×3 k-mesh for the density and further k-points of its own for the field's response): 75 s on 16 vCPUs (AMD EPYC).", "pydefect, finite-size charge corrections, 10 runs: 2 to 3 s each on 4 vCPUs (AMD EPYC), summing to 23 s.", "Its runs, timed or not, include those on the perfect crystal, and any on an element, but not those behind its hull of competing phases."]}}